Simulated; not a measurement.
{"formula": "Pd9CuAl2", "space_group": "P4/mmm", "property": "electric field gradients and quadrupole couplings", "method": {"name": "r²SCAN", "program": "our DFT code", "known_error": "In our tests on 74 crystals, 83 quadrupole couplings of various elements lay typically 10% from the measured ones, and within 25% four times in five, though small ones can be far off."}, "notes": ["The gradients are for atoms at rest. Vzz is the tensor's principal value of largest size. A coupling is the size of eQVzz/h, for the isotope's tabulated quadrupole moment Q (Stone, IAEA, INDC(NDS)-0833, 2021). A site's number counts its element's sites in the structure's order."], "caution": "Some of these results are doubtful; see the notes after them.", "values": {"sites": {"Pd1": {"Vzz_1e21_V_per_m2": 1.19, "asymmetry": 0.0, "isotope": "105Pd", "quadrupole_coupling_size_MHz": 19.0, "highest_NQR_line_MHz": 5.69}, "Pd2": {"Vzz_1e21_V_per_m2": -5.31, "asymmetry": 0.25, "isotope": "105Pd", "quadrupole_coupling_size_MHz": 84.7, "highest_NQR_line_MHz": 25.1}, "Pd3": {"Vzz_1e21_V_per_m2": -3.93, "asymmetry": 0.0, "isotope": "105Pd", "quadrupole_coupling_size_MHz": 62.7, "highest_NQR_line_MHz": 18.8}, "Pd4": {"Vzz_1e21_V_per_m2": -2.22, "asymmetry": 0.27, "isotope": "105Pd", "quadrupole_coupling_size_MHz": 35.5, "highest_NQR_line_MHz": 10.5}, "Cu": {"Vzz_1e21_V_per_m2": 0.18, "asymmetry": 0.0, "Vzz_axis": "along c", "isotope": "63Cu", "quadrupole_coupling_size_MHz": 0.946, "highest_NQR_line_MHz": 0.473}, "Al": {"Vzz_1e21_V_per_m2": -0.16, "asymmetry": 0.0, "isotope": "27Al", "quadrupole_coupling_size_MHz": 0.578, "highest_NQR_line_MHz": 0.174}}}, "structure": {"cell": {"a": 3.874, "c": 11.506}, "sites": [["Pd", "1a", 0, 0, 0], ["Pd", "2e", 0, 0.5, 0.5], ["Pd", "2g", 0, 0, 0.3331], ["Pd", "4i", 0, 0.5, 0.1666], ["Cu", "1c", 0.5, 0.5, 0], ["Al", "2h", 0.5, 0.5, 0.3312]], "relaxed_in": "r²SCAN", "starting_structure": "a calculated one from the Alexandria database"}, "ground_state": {"method": "r²SCAN", "program": "our DFT code", "energy_above_hull_meV_per_atom": 63, "magnetic_order": "none"}, "notes_on_the_results": {"notes": ["At Cu, a coarser mesh of k-points changes the gradient by 16%.", "By Löwdin's projections, Cu's d orbitals hold 9.75 electrons, and dxy + dx²−y² − (dxz + dyz)/2 − dz² is 0.00, with z along the axis of Vzz. These counts move charge from anions to cations, so they compare only between sites with like neighbours, and to about 0.03 electron. A positive imbalance makes Vzz more positive, but uneven p orbitals, which aren't counted, often outweigh it.", "The gradient at Pd1, Pd2, Pd3 and Pd4 is what is left of large parts that cancel. In our repeats of gradients over 0.3 × 10²¹ V/m² that passed our other checks, our DFT code's and VASP's sizes differed by over a quarter at 3 of 36 sites of Pd and 12 of 55 of Pt.", "At Pd1, Pd2, Pd3, Pd4 and Al, a coarser mesh of k-points may change the gradient by up to a quarter, or by 0.04 × 10²¹ V/m² where it is small."]}, "run_times": {"this_property": ["Our DFT code, r²SCAN single point with electric field gradients (12 atoms, 1,152 k-points): 24 s on 16 vCPUs (Intel Xeon).", "Our DFT code, r²SCAN single point with electric field gradients (12 atoms, 486 k-points): 54 s on 4 vCPUs (Intel Xeon).", "Our DFT code, r²SCAN single point (12 atoms, 486 k-points): 56 s on 4 vCPUs (Intel Xeon).", "Together these used 14 vCPU-minutes."]}}